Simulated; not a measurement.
{"formula": "MgHg2Cd2Te5", "space_group": "I-4m2", "property": "quasiparticle band gap", "method": {"name": "G₀W₀ from r²SCAN, without phonons or spin–orbit coupling, but for the values that name the coupling", "program": "dft", "known_error": "In our tests on 16 semiconductors with heavy atoms, none an oxide, G₀W₀ from r²SCAN missed the measured band gap by 0.2 eV on average without spin–orbit coupling, and by 0.13 with it."}, "notes": ["For the gap with spin–orbit coupling, each band edge is moved as the coupling moves it in r²SCAN.", "The DFT code gives the quasiparticle levels, and our own scripts extrapolate them in plane waves and k-points and interpolate them onto a denser mesh of k-points.", "The remaining notes are on the crystal's structure and ground state.", "The ground state's two gaps alone don't show whether spin–orbit coupling has inverted the bands."], "values": {"band_gap_eV": 1.18, "gap_type": "direct", "valence_top_at": "Γ", "conduction_bottom_at": "Γ", "least_direct_gap_eV": 1.18, "numerical_error_eV": 0.07, "quasiparticle_weight_at_valence_top": 0.75, "quasiparticle_weight_at_conduction_bottom": 0.77, "gap_between_the_same_states_in_r²SCAN_eV": 0.69, "gap_between_the_same_states_with_bare_exchange_eV": 5.4, "band_gap_with_spin_orbit_eV": 0.94, "least_direct_gap_with_spin_orbit_eV": 0.94}, "structure": {"cell": {"a": 4.606, "c": 32.434}, "sites": [["Mg", "2a", 0, 0, 0], ["Hg", "4e", 0, 0, 0.1997], ["Cd", "4e", 0, 0, 0.401], ["Te", "2c", 0, 0.5, 0.25], ["Te", "4f", 0, 0.5, 0.0484], ["Te", "4f", 0, 0.5, 0.6491]], "relaxed_in": "r²SCAN+rVV10", "starting_structure": "a calculated one, made by putting other elements into a structure from the Materials Project or the Crystallography Open Database and relaxing it with the learned potential PET-OMat"}, "ground_state": {"method": "r²SCAN+rVV10", "program": "dft", "energy_above_hull_meV_per_atom": 4, "band_gap_eV": 0.66, "band_gap_with_spin_orbit_eV": 0.43, "magnetic_order": "none"}, "notes_on_the_results": {"notes": ["G₀W₀ starts from r²SCAN without rVV10, whose gap on this structure is 0.69 eV.", "On 50 k-points, with the screening and the empty bands cut off at 100 eV, G₀W₀'s gap is an unconverged 1.07 eV. Extrapolating the mesh, from 25 and 50 points, changes that by +0.06 eV. Extrapolating the basis, by runs with harder PAW files and cutoffs of up to 260 eV on a coarser mesh, and by a remainder that is fitted to higher cutoffs in small cells, changes it by +0.05 eV. The numerical error is about ±0.07 eV, mostly from the k-mesh.", "With the coupling, r²SCAN's least direct gap is 0.46 eV. Its bands are taken not to be inverted, since the states on the gap's two sides don't exchange their weights on the elements."]}, "run_times": {"this_property": ["G₀W₀@r²SCAN quasiparticle energies with their ground state, 3 runs (10 atoms): from 46 s (2×2×2 k-mesh, 1,741 bands, 165 eV screening cutoff) to 92 s (50 k-points, 866 bands, 100 eV screening cutoff) on 16 vCPUs (AMD EPYC), summing to 3.1 min.", "G₀W₀@r²SCAN quasiparticle energies with their ground state, 2 runs (10 atoms, 2×2×2 k-mesh): 34 s (866 bands, 100 eV screening cutoff) and 62 s (925 bands, 105 eV screening cutoff) on 4 vCPUs (AMD EPYC).", "G₀W₀@r²SCAN quasiparticle energies with their ground state (10 atoms, 2×2×2 k-mesh, 3,360 bands, 260 eV screening cutoff): 2.6 min on 60 vCPUs (AMD EPYC).", "r²SCAN+rVV10 single point with band energies (10 atoms, 81 k-points, bands at 10 k-points): 25 s on 4 vCPUs (AMD EPYC).", "r²SCAN single point, 2 runs (10 atoms): 11 s (25 k-points) and 16 s (128 k-points) on 4 vCPUs (Intel Xeon 6975P-C).", "r²SCAN single point with band energies (10 atoms, 81 k-points, bands at 53 k-points): 14 s on 16 vCPUs (Intel Xeon).", "r²SCAN single point with band energies, 2 runs (10 atoms): 18 s (81 k-points, bands at 3 k-points) and 18 s (49 k-points, bands at 7 k-points) on 4 vCPUs.", "r²SCAN+SOC single point with band energies, 2 runs (10 atoms, 49 k-points): 20 s (bands at 7 k-points) and 37 s (with a search for the band edges over many further k-points) on 16 vCPUs (AMD EPYC).", "Together these used 4.0 vCPU-hours."]}}